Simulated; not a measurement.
{"material": "Al(111) on Ta₂C(01−12) (anti-CdI₂ structure)", "family": "metal films on ceramics with which they would react", "design": {"metal": "Al(111)", "substrate": "Ta2C(01-12)"}, "interface": "Al(111) on Ta₂C(01−12) (anti-CdI₂ structure)", "metal_structure": "fcc", "model": "A clean film on a clean face, at 0 K. It is strained to a common cell with at least six of its atoms to a layer, and never to a smaller one or a multiple of that, even where the two lattices match, so it usually meets the face at many different sites. The work of adhesion is the work to part them, or twice the metal's surface energy if that is less. The contact angle follows from it by the Young–Dupré equation.", "method": "r²SCAN+rVV10 with PAW at 450 eV, in the DFT code. The learned potential PET-MAD searched for the face's reconstruction and the film's placing, and DFT relaxed the lowest that it found, with the ceramic's lower half held and the film's outer layers rigid. There is no dipole correction. Each material's crystal and surface energy, and an insulator's band edges, were calculated once beforehand, and aren't among this design's timed runs.", "check_against_measurements": {"summary": "This method failed its check. On 45 pairs that would react, changes in the work of adhesion were 1.3 J/m² from those of liquid drops, mostly read at second hand, where 0.45 was allowed and predicting none gives 0.94. Under half of the large changes had the right sign. The drops' works were divided by 0.78, for temperature. A real drop lies on the products of its reaction, while this film lies on the unreacted crystal. The angle was not scored, and the height and any barrier are unchecked.", "properties": {}}, "known_limit": "The work to part is the strained film's, while the metal's surface energy is the unstrained one. The contact angle, the cap on the work of adhesion and any interface energy therefore mix the two, and may be biased where the strain changes the film's area by over 5%, as it does in this cell. The size of that bias wasn't calculated.", "caution": "Some of these results are doubtful; see the notes after them.", "work_of_adhesion_J_per_m2": 2.06, "work_to_part_J_per_m2": 3.4, "work_to_part_before_sides_relax_J_per_m2": 4.55, "work_to_part_by_PET_MAD_J_per_m2": 3.28, "given_back_as_sides_relax_J_per_m2": {"film": 0.94, "ceramic": 0.2}, "contact_angle_degrees": 0, "metal_surface_energy_J_per_m2": 1.03, "ceramic_surface_energy_mean_of_both_faces_J_per_m2": 3.46, "first_layer_above_highest_ceramic_atom_angstrom": 1.89, "first_layer_to_nearest_ceramic_atom": {"Al–Ta": {"least_angstrom": 2.68, "mean_angstrom": 2.84, "film_atoms": 14, "film_atoms_near_the_least": 13, "near_means_within_angstrom": 0.35}, "Al–C": {"least_angstrom": 2.12, "mean_angstrom": 3.3, "film_atoms": 14, "film_atoms_near_the_least": 4, "near_means_within_angstrom": 0.35}}, "in_the_top_angstrom_of_a_cell_of_the_bare_face": "2 Ta and 1 C", "area_angstrom2": 90.5, "film_principal_strains": [-0.0226, -0.0399], "angle_as_laid_between_film_shortest_in_plane_bond_and_face_shortest_repeat_degrees": 11.1, "k_mesh": [4, 2, 1], "crystals": ["Ta₂C is indexed in P-3m1, with a = 3.103 Å, c = 4.933 Å, as DFT relaxed it. It started from the Crystallography Open Database's entry 8101059, which PET-MAD relaxed first."], "structure_relaxed_by_PET_MAD": {"cell_angstrom": [[0.0, 7.295, 0.0], [-12.411, 0.0, 0.0], [0.0, 0.0, 28.16]], "elements": ["Ta", "Ta", "Ta", "Ta", "C", "C", "C", "C", "Ta", "Ta", "Ta", "Ta", "Ta", "Ta", "Ta", "Ta", "C", "C", "C", "C", "Ta", "Ta", "Ta", "Ta", "Ta", "Ta", "Ta", "Ta", "C", "C", "C", "C", "Ta", "Ta", "Ta", "Ta", "Ta", "Ta", "Ta", "Ta", "C", "C", "C", "C", "Ta", "Ta", "Ta", "Ta", "Ta", "Ta", "Ta", "Ta", "C", "C", "C", "C", "Ta", "Ta", "Ta", "Ta", "Al", "Al", "Al", "Al", "Al", "Al", "Al", "Al", "Al", "Al", "Al", "Al", "Al", "Al", "Al", "Al", "Al", "Al", "Al", "Al", "Al", "Al", "Al", "Al", "Al", "Al", "Al", "Al", "Al", "Al", "Al", "Al", "Al", "Al", "Al", "Al", "Al", "Al", "Al", "Al", "Al", "Al", "Al", "Al", "Al", "Al", "Al", "Al", "Al", "Al", "Al", "Al", "Al", "Al", "Al", "Al"], "positions_angstrom": [[-7.756, 5.422, 5.5], [-4.653, 5.422, 5.5], [-1.55, 5.422, 5.5], [-10.859, 5.422, 5.5], [-9.307, 3.929, 5.597], [-6.204, 3.929, 5.597], [-3.102, 3.929, 5.597], [-12.41, 3.929, 5.597], [-7.756, 2.494, 6.101], [-4.653, 2.494, 6.101], [-1.55, 2.494, 6.101], [-10.858, 2.494, 6.101], [-9.308, 0.162, 7.158], [-6.205, 0.162, 7.158], [-3.102, 0.162, 7.158], [-12.411, 0.162, 7.158], [-7.756, 5.945, 7.527], [-4.653, 5.945, 7.527], [-1.551, 5.945, 7.527], [-10.859, 5.945, 7.527], [-9.308, 4.449, 7.847], [-6.205, 4.449, 7.847], [-3.102, 4.449, 7.847], [-12.41, 4.449, 7.847], [-7.757, 2.131, 8.99], [-4.654, 2.131, 8.99], [-1.551, 2.131, 8.99], [-10.86, 2.131, 8.99], [-9.308, 0.624, 9.308], [-6.206, 0.624, 9.308], [-3.103, 0.624, 9.308], [0.0, 0.624, 9.308], [-7.757, 6.408, 9.658], [-4.656, 6.408, 9.658], [-1.552, 6.414, 9.649], [-10.86, 6.414, 9.648], [-9.303, 4.128, 10.824], [-6.208, 4.139, 10.866], [-3.116, 4.126, 10.826], [-12.414, 4.112, 10.795], [-7.754, 2.626, 11.134], [-4.658, 2.624, 11.142], [-1.556, 2.618, 11.122], [-10.858, 2.625, 11.128], [-9.311, 1.106, 11.435], [-6.206, 1.1, 11.435], [-3.103, 1.097, 11.446], [-12.409, 1.102, 11.453], [-7.765, 6.1, 12.839], [-4.657, 6.094, 12.842], [-1.548, 6.089, 12.672], [-10.87, 6.087, 12.66], [-9.326, 4.621, 12.981], [-6.207, 4.594, 13.05], [-3.09, 4.609, 12.98], [-12.413, 4.621, 12.934], [-7.807, 3.113, 13.255], [-4.615, 3.101, 13.273], [-1.524, 3.117, 13.238], [-10.884, 3.125, 13.262], [-12.444, 8.02, 14.22], [-12.42, 12.314, 15.004], [-11.169, 9.777, 15.866], [-15.362, 8.072, 14.186], [-15.366, 4.932, 15.058], [-14.011, 9.929, 15.862], [-18.645, 8.248, 14.117], [-17.285, 6.726, 15.747], [-16.881, 9.604, 15.889], [-20.629, 9.625, 15.855], [-20.154, 6.832, 15.74], [-18.686, 11.734, 15.22], [-21.927, 8.091, 14.13], [-21.88, 12.171, 15.097], [-12.795, 9.358, 18.1], [-11.909, 7.07, 16.846], [-11.121, 11.614, 17.952], [-15.417, 10.045, 18.101], [-14.719, 7.479, 16.956], [-13.672, 12.266, 17.693], [-18.174, 10.55, 17.978], [-17.168, 7.95, 18.115], [-16.29, 12.647, 17.934], [-20.837, 11.096, 18.048], [-19.857, 8.376, 18.059], [-18.965, 5.807, 17.907], [-22.525, 8.898, 18.061], [-21.795, 6.321, 17.844], [-12.517, 11.025, 20.357], [-11.63, 8.42, 20.357], [-10.744, 5.814, 20.357], [-15.176, 11.546, 20.357], [-14.29, 8.941, 20.357], [-13.403, 6.335, 20.357], [-17.836, 12.067, 20.357], [-16.949, 9.462, 20.357], [-16.063, 6.856, 20.357], [-20.495, 12.588, 20.357], [-19.609, 9.983, 20.357], [-18.722, 7.377, 20.357], [-22.268, 10.504, 20.357], [-21.382, 7.898, 20.357], [-13.108, 7.898, 22.66], [-12.221, 12.588, 22.66], [-11.335, 9.983, 22.66], [-15.767, 8.42, 22.66], [-14.881, 5.814, 22.66], [-13.994, 10.504, 22.66], [-18.427, 8.941, 22.66], [-17.54, 6.335, 22.66], [-16.654, 11.025, 22.66], [-21.086, 9.462, 22.66], [-20.2, 6.856, 22.66], [-19.313, 11.546, 22.66], [-22.859, 7.377, 22.66], [-21.973, 12.067, 22.66]]}, "structure_relaxed_by_DFT": {"cell_angstrom": [[0.0, 7.295, 0.0], [-12.411, 0.0, 0.0], [0.0, 0.0, 28.16]], "elements": ["Ta", "Ta", "Ta", "Ta", "C", "C", "C", "C", "Ta", "Ta", "Ta", "Ta", "Ta", "Ta", "Ta", "Ta", "C", "C", "C", "C", "Ta", "Ta", "Ta", "Ta", "Ta", "Ta", "Ta", "Ta", "C", "C", "C", "C", "Ta", "Ta", "Ta", "Ta", "Ta", "Ta", "Ta", "Ta", "C", "C", "C", "C", "Ta", "Ta", "Ta", "Ta", "Ta", "Ta", "Ta", "Ta", "C", "C", "C", "C", "Ta", "Ta", "Ta", "Ta", "Al", "Al", "Al", "Al", "Al", "Al", "Al", "Al", "Al", "Al", "Al", "Al", "Al", "Al", "Al", "Al", "Al", "Al", "Al", "Al", "Al", "Al", "Al", "Al", "Al", "Al", "Al", "Al", "Al", "Al", "Al", "Al", "Al", "Al", "Al", "Al", "Al", "Al", "Al", "Al", "Al", "Al", "Al", "Al", "Al", "Al", "Al", "Al", "Al", "Al", "Al", "Al", "Al", "Al", "Al", "Al"], "positions_angstrom": [[-7.756, 5.422, 5.5], [-4.653, 5.422, 5.5], [-1.55, 5.422, 5.5], [-10.859, 5.422, 5.5], [-9.307, 3.929, 5.597], [-6.204, 3.929, 5.597], [-3.102, 3.929, 5.597], [-12.41, 3.929, 5.597], [-7.756, 2.494, 6.101], [-4.653, 2.494, 6.101], [-1.55, 2.494, 6.101], [-10.858, 2.494, 6.101], [-9.308, 0.162, 7.158], [-6.205, 0.162, 7.158], [-3.102, 0.162, 7.158], [-12.411, 0.162, 7.158], [-7.756, 5.945, 7.527], [-4.653, 5.945, 7.527], [-1.551, 5.945, 7.527], [-10.859, 5.945, 7.527], [-9.308, 4.449, 7.847], [-6.205, 4.449, 7.847], [-3.102, 4.449, 7.847], [-12.41, 4.449, 7.847], [-7.757, 2.131, 8.99], [-4.654, 2.131, 8.99], [-1.551, 2.131, 8.99], [-10.86, 2.131, 8.99], [-9.308, 0.624, 9.308], [-6.206, 0.624, 9.308], [-3.103, 0.624, 9.308], [0.0, 0.624, 9.308], [-7.758, 6.406, 9.632], [-4.654, 6.408, 9.629], [-1.551, 6.411, 9.624], [-10.861, 6.412, 9.622], [-9.306, 4.117, 10.812], [-6.21, 4.121, 10.845], [-3.115, 4.114, 10.81], [-12.414, 4.102, 10.784], [-7.757, 2.614, 11.111], [-4.661, 2.614, 11.118], [-1.558, 2.606, 11.104], [-10.859, 2.61, 11.111], [-9.31, 1.093, 11.411], [-6.208, 1.09, 11.407], [-3.105, 1.087, 11.422], [-12.41, 1.087, 11.427], [-7.766, 6.097, 12.754], [-4.67, 6.091, 12.752], [-1.557, 6.08, 12.623], [-10.874, 6.078, 12.624], [-9.326, 4.616, 12.963], [-6.214, 4.597, 13.024], [-3.103, 4.606, 12.952], [-12.418, 4.609, 12.912], [-7.802, 3.111, 13.215], [-4.629, 3.103, 13.235], [-1.534, 3.112, 13.203], [-10.886, 3.114, 13.224], [-12.461, 8.02, 14.212], [-12.44, 12.338, 14.984], [-11.182, 9.784, 15.856], [-15.389, 8.058, 14.164], [-15.362, 4.957, 15.038], [-14.006, 9.932, 15.843], [-18.645, 8.233, 14.09], [-17.289, 6.693, 15.72], [-16.848, 9.588, 15.859], [-20.646, 9.615, 15.824], [-20.128, 6.792, 15.705], [-18.69, 11.687, 15.231], [-21.914, 8.068, 14.114], [-21.916, 12.183, 15.096], [-12.784, 9.352, 18.082], [-11.894, 7.025, 16.851], [-11.074, 11.606, 17.982], [-15.408, 10.011, 18.089], [-14.716, 7.431, 16.904], [-13.643, 12.223, 17.778], [-18.155, 10.525, 17.969], [-17.16, 7.924, 18.097], [-16.272, 12.606, 17.916], [-20.82, 11.074, 18.038], [-19.847, 8.367, 18.05], [-18.958, 5.785, 17.922], [-22.519, 8.883, 18.061], [-21.753, 6.308, 17.844], [-12.501, 11.03, 20.347], [-11.615, 8.425, 20.347], [-10.728, 5.82, 20.347], [-15.161, 11.552, 20.347], [-14.274, 8.946, 20.347], [-13.388, 6.341, 20.347], [-17.82, 12.073, 20.347], [-16.934, 9.467, 20.347], [-16.047, 6.862, 20.347], [-20.48, 12.594, 20.347], [-19.594, 9.988, 20.347], [-18.707, 7.383, 20.347], [-22.253, 10.509, 20.347], [-21.367, 7.904, 20.347], [-13.092, 7.904, 22.65], [-12.206, 12.594, 22.65], [-11.319, 9.988, 22.65], [-15.752, 8.425, 22.65], [-14.865, 5.82, 22.65], [-13.979, 10.509, 22.65], [-18.411, 8.946, 22.65], [-17.525, 6.341, 22.65], [-16.638, 11.03, 22.65], [-21.071, 9.467, 22.65], [-20.184, 6.862, 22.65], [-19.298, 11.552, 22.65], [-22.844, 7.383, 22.65], [-21.958, 12.073, 22.65]]}, "work_of_adhesion_is_capped": "The calculated work to part is larger than the metal's own work of cohesion, so the work of adhesion is the latter. The work to part is the interface's, and a margin of under about 0.1 J/m² doesn't settle which would break first.", "notes_on_the_results": {"warnings": ["The first layer's atoms have moved sideways against one another by 0.7 Å in rms, so that layer has turned or rearranged under the rest of the film, and the results are for that structure. In PET-MAD this placing takes 3.28 J/m² to part, against a median of 3.18 for all 16.", "The first layer has been pulled out of shape. For 2 of its 14 Al, the nearest atom of the film's other layers is 3.78 to 4.14 Å away, against 2.79 Å as it was laid. Parting the film just behind that layer wasn't calculated.", "In every placing that PET-MAD tried, some atom left its layer, so this interface is not abrupt.", "By PET-MAD's energies of known phases, these two would react, by 0.14 eV an atom. This is their contact before any new phase has grown."]}, "run_times": ["search of a film's placings with PET-MAD (116 atoms): 139 s on 16 vCPUs (AMD EPYC).", "r²SCAN+rVV10 relaxation of a slab, 6 runs (56 to 116 atoms): 46 to 628 s each on 16 vCPUs (Intel Xeon)."]}